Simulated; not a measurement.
{"formula": "BeAs2", "space_group": "C2/c", "property": "electronic permittivity and Born charges", "method": {"name": "HSE06 perturbation theory, with the ions held, on the structure from r²SCAN", "program": "dft", "known_error": "In our tests of HSE06 on 19 crystals without moments, the electronic permittivity was typically 2% from the measured one, and at worst 35% too low."}, "notes": ["Those differ slightly, which adds to the error of any difference between the runs, and can by itself fail a check.", "The structure's stability wasn't tested in HSE06."], "caution": "Some of these results are doubtful; see the notes after them.", "structure": {"cell": {"a": 10.694, "b": 10.692, "c": 8.369, "beta": 108.61}, "sites": [["Be", "8f", 0.0826, 0.1862, 0.0755], ["Be", "8f", 0.17, 0.4389, 0.4242], ["As", "4e", 0, 0.0746, 0.25], ["As", "4e", 0, 0.5503, 0.25], ["As", "8f", 0.0798, 0.3125, 0.5705], ["As", "8f", 0.1691, 0.0627, 0.9273], ["As", "8f", 0.2381, 0.3122, 0.2504]], "relaxed_in": "r²SCAN", "starting_structure": "a guess, made by putting other elements into another crystal's structure, and relaxing or resizing it with learned potentials"}, "values": {"electronic_permittivity": null, "refractive_index": null, "principal_refractive_indices": null, "birefringence": null, "reflectance_below_the_gap": null, "electronic_polarisability_Å3_per_formula_unit": null, "electronic_permittivity_tensor": null, "born_charges_e": null}, "ground_state": {"method": "r²SCAN", "program": "dft", "energy_above_hull_meV_per_atom": 0, "magnetic_order": "none"}, "notes_on_the_results": {"notes": ["The numbers that follow are only as calculated, and are too unsure to count as results. The response to a field didn't converge with the k-points of our usual mesh, and no finer one was run.", "Electronic permittivity ε∞, with the ions held: 9.84 along b, and from 9.47 to 9.84 in the plane of a and c, with a mean of 9.71. Well below the gap and above the vibrations, the mean gives a refractive index of 3.117, and the birefringence is 0.060.", "Born charges in e, as means over directions, with their range over an element's sites: Be +0.70 to +0.76, As −0.47 to −0.27.", "Where the gap without exact exchange is narrow or closed, as it is here, HSE06's electronic permittivity can be far off.", "The remaining notes are on the crystal's structure and ground state.", "At its size, the gap in r²SCAN is typically 20 to 40% too narrow, by our tests, and can be under half the real one."]}, "run_times": {"this_property": ["HSE06 single point (24 atoms, 18 k-points): 35 s on 16 vCPUs (AMD EPYC).", "HSE06 DFPT permittivity and Born charges with their ground state (24 atoms, 18 k-points): 19 min on 32 vCPUs (AMD EPYC).", "r²SCAN DFPT permittivity and Born charges with their ground state (24 atoms, 18 k-points): 3.2 min on 16 vCPUs (AMD EPYC).", "r²SCAN DFPT permittivity and Born charges with their ground state (24 atoms, 100 k-points, further k-points of its own for the field's response): 4.5 min on 16 vCPUs (AMD EPYC).", "Together these used 12 vCPU-hours."]}}